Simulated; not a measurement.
{"formula": "ZrMo3", "space_group": "P4/mmm", "property": "optical response and colour of a metal", "method": {"name": "r²SCAN", "program": "dft", "known_error": "In our tests on 21 metals, its reflectance near 633 nm missed the measured one by 4 percentage points in the median, but by 19 to 28 in copper, TiN and AuAl₂, and in an earlier test by 38 in VN."}, "notes": ["The spectrum is that of independent particles, without local fields or spin–orbit coupling. The free electrons' damping isn't calculated, but taken as 0.1 eV. The transitions between bands are smeared by 0.1 eV, and their lifetimes, which would smooth peaks and dips, are left out.", "A reflectance is a flat surface's at normal incidence, and the colour is that of its mirror reflection in daylight. They and ε are means over polarisations. The film is free-standing and has that mean ε, and the sunlight is AM1.5G. The sphere is far smaller than the wavelength, and a value for a range is a mean over photon energy.", "The lowest plasmon is taken as the first energy at which ε₁ rises through zero with an ε₂ under 2, or under 5 if that zero is sharp. The strongest peak of energy loss can lie far higher. Over 8 eV ε₁ often grazes zero, so the plasmon can be many eV wide, and another zero could have counted. Its energy hasn't been tested against measurement."], "values": {"unscreened_plasma_energy_of_free_electrons_eV": 7.39, "least_unscreened_plasma_energy_over_polarisations_eV": 6.91, "polarisation_of_plasmon_and_onset": "none, as they are those of the mean ε", "lowest_plasmon_eV": 10.83, "interband_onset_eV": null, "reflectance_percent": {"450 nm": 56, "550 nm": 56, "633 nm": 64, "650 nm": 64}, "permittivity_at_633_nm": {"ε1": -5.9, "ε2": 26}, "interband_ε2": {"0.5 eV": 43, "0.75 eV": 38, "1 eV": 35, "1.25 eV": 34, "1.5 eV": 32, "2 eV": 24, "3 eV": 23, "5 eV": 15}, "plasmonic_quality_−ε1/ε2_at_633_nm": 0.22, "colour_CIELAB": {"L*": 81, "a*": 4, "b*": 2, "C*": 5}, "sunlight_absorbed_by_an_opaque_piece_percent": 34, "daylight_through_a_10_nm_film_percent": 18, "width_of_hyperbolic_range_eV": 0.0, "absorption_of_a_small_sphere_in_water_um2_per_um3": {"400 to 700 nm": 11, "700 to 1350 nm": 3.8}, "mean_interband_ε2_from_800_to_2500_nm": 36}, "structure": {"cell": {"a": 3.215, "c": 6.574}, "sites": [["Zr", "1a", 0, 0, 0], ["Mo", "1b", 0, 0, 0.5], ["Mo", "2h", 0.5, 0.5, 0.2676]], "relaxed_in": "r²SCAN", "starting_structure": "a calculated one from the Alexandria database"}, "ground_state": {"method": "r²SCAN", "program": "dft", "energy_above_hull_meV_per_atom": 103, "magnetic_order": "none"}, "notes_on_the_results": {"notes": ["The free electrons' plasma energy is 7.39 eV (7.6 across c and 6.9 along c). The mean ε₁ first rises through zero at 2.39 eV, but with an ε₂ of 23 that is too damped to count as a plasmon. The lowest zero that is sharp, or has little loss, is the plasmon at 10.83 eV.", "The mean ε₂ of the transitions between bands is already over 1 at 0.3 eV, the lowest energy that is looked at, so no onset is given. A clear window, in which it stays under 1 just above the plasmon, is looked for only where the plasmon lies under 5 eV.", "At 633 nm, by axis, ε is −11 + 23i across c and 4.5 + 32i along c. Depending on the polarisation, it reflects 66% across c and 59% along c, a contrast of 7 points.", "The absorption of a small sphere of it in water has no strong, clear peak between 0.5 and 5 eV, but rises to 31 μm² per μm³ by 5 eV. The sphere's plasmon needs ε₁ near −3.5 and a small ε₂.", "From 2.31 eV to 3.18 eV, ε₁ is negative for one polarisation and positive for another, and that is the widest of several such stretches. But to count as hyperbolic it has to be larger in size than ε₂ in both, and no such range is 0.05 eV wide. Within that stretch it comes nearest at 2.56 eV, where ε is 3.2 + 21i across c and −3.6 + 27i along c."]}, "run_times": {"this_property": ["r²SCAN single point with independent-particle optics (4 atoms, 968 k-points, 484-point k-mesh for the optics, 69 bands, k·p interpolation between the k-points): 55 s on 4 vCPUs (Intel Xeon)."]}}